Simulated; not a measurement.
{"material": "A monolayer of GeSe, of SnS's type, at −1% biaxial strain", "series": ["A monolayer of GeSe: the biaxial strain changes"], "method": "Plane-wave PAW DFT in VASP, with static nuclei and a dipole correction, for a free-standing layer. It's relaxed in r²SCAN+rVV10 at 600 eV and 10×10 k-points, and everything is relaxed again in each of r²SCAN, PBEsol and LDA. In PBEsol and LDA, in which some of its forms have small gaps, the energies of its path and forms are instead from single points on those structures, with 20×20 k-points. The strain is from each method's own relaxed lattice (positive is tensile), and is held. No larger cell was tried, so an antipolar or other form could lie lower. HSE06 gives single points on the r²SCAN+rVV10 structures, at 350 eV and 8×8 k-points. Levels are generalised Kohn–Sham ones, on the mesh and the lines of symmetry, or for HSE06 on its mesh and at the main method's edges and valleys. Spin–orbit coupling is left out unless it's named, and starts with spin were tried in r²SCAN+rVV10. The layer's type of structure is assumed, and it may never have been made in that form. The polar form is tested by shaking it and relaxing it again without symmetry, in one cell. A reversal is the same in every cell, on the polar form's lattice. Its path is a climbing-image elastic band without symmetry, by way of the lowest of several forms that lie midway between the polarities. Any other of those that lies under that band's top gets a band too, and the lowest top, to within 1%, is the barrier. It's tested for a lower way beside it, by its curvatures or, if it's a midway form, by a shake. HSE06's barrier is only the highest of its energies at the summits and wells of r²SCAN+rVV10's path, and not its own saddle's. Real layers switch by nuclei and moving walls, so the barrier gives no coercive field or Curie temperature. The FFT grids are set by hand, so that compared runs share them, and VASP warns wherever one is under its accurate size.", "definitions": "The layer has two puckered planes, in a rectangular cell of 4 atoms. Its polar shift is the metals' along x (armchair), against the chalcogens that they face across the layer. The polarisation is the dipole per area, from Berry phases on the straight way from no shift, and the effective charge is a metal's share of that dipole over the shift. The barrier is the top of the path over the polar form, with that form's lattice held.", "known_errors": ["Against measurements, r²SCAN+rVV10's mean absolute error, as a share of their mean, is 0.4% for lattice constants (16 values; 8% in changes between like cases, with 15 of 16 the right way; mark met); 21% for polar displacements in the types of NbOI₂ and CuInP₂S₆ (8 values, mostly too low; 33% in changes between like cases, with 5 of 5 the right way; mark missed); 5% for the metals' pairing in NbOI₂'s type (3 values, mostly too high; 16% in changes between like cases, with 3 of 3 the right way; mark met); and it's right on whether one cell is polar, antipolar or centred for 17 of 17 compounds (mark met). The marks are our own, and were set beforehand. Nearly all those measurements are of bulk crystals, and some at room temperature. They don't include the lattices of SnS, SnSe, GeS or GeSe, on which the methods differ far more.", "Polarisations and barriers weren't checked against measurements. In an early sample of these monolayers, r²SCAN+rVV10's barriers differ from the RPA's by 4.6% (4 cases, mostly above, and 8% at worst). A barrier depends steeply on the lattice. Repeats with other shakes and four times the search found no lower form, and moved the relaxed barriers by up to 0.2 meV a cell in SnS, GeSe and In₂Se₃, and 2.5 meV (0.9%) in CuInP₂S₆.", "In an early sample, Quantum ESPRESSO differs from VASP by 0.1% (2 cases, mostly below, and 0.8% at worst) in the polarisation, and 3.0% (2 cases, and 47% at worst) in the barrier. Each such percentage is the sum of the differences' sizes over the sum of the values'. A later case can differ by more than the sample's worst.", "Band edges and gaps weren't checked against measurements. These methods' gaps, HSE06's included, are usually under a free layer's quasiparticle gap."], "doubts": ["Some of these results are doubtful; see the notes after them."], "verdict": {"r²SCAN+rVV10": "The polar form is a local minimum.", "r²SCAN": "The polar form is a local minimum.", "PBEsol": "The polar form is a local minimum.", "LDA": "The polar form is a local minimum.", "methods_agree_on_whether_it_has_a_stable_polar_form": "yes", "lower_forms": "Another form, listed below or met on the path of reversal, lies under it by at least 80 meV a cell in r²SCAN+rVV10 and 43 meV a cell in r²SCAN."}, "form_relaxed_from_a_polar_start": {"r²SCAN+rVV10": {"lattice_A": [4.57, 3.735], "thickness_A": 2.58, "polar_shift_A": 0.547}, "r²SCAN": {"lattice_A": [4.705, 3.715], "thickness_A": 2.61, "polar_shift_A": 0.617}, "PBEsol": {"lattice_A": [4.03, 3.904], "thickness_A": 2.66, "polar_shift_A": 0.211}, "LDA": {"lattice_A": [3.986, 3.874], "thickness_A": 2.65, "polar_shift_A": 0.2}, "r²SCAN+rVV10_bonds_A": ["Ge: 1 Se at 2.53, 2 Se at 2.55, 2 Se at 3.39"], "tension_along_x_and_y_N_per_m": {"r²SCAN+rVV10": [-0.4, -0.74], "r²SCAN": [-0.35, -0.69], "PBEsol": [-0.63, -0.88], "LDA": [-0.69, -0.95]}, "polarisation_pC_per_m": {"r²SCAN+rVV10": 499.0, "r²SCAN": 519.0, "PBEsol": 266.0, "LDA": 265.0, "HSE06": 494.0}, "effective_charge_e": {"r²SCAN+rVV10": 4.9, "r²SCAN": 4.6, "PBEsol": 6.2, "LDA": 6.4, "HSE06": 4.8}, "gap_eV": {"r²SCAN+rVV10": 1.405, "r²SCAN": 1.642, "PBEsol": 0.691, "PBEsol with spin–orbit coupling": 0.663, "LDA": 0.639, "HSE06": 1.692}, "valence_and_conduction_edges_against_the_vacuum_above_eV": {"r²SCAN+rVV10": [-4.82, -3.415], "r²SCAN": [-5.022, -3.38], "PBEsol": [-4.136, -3.444], "PBEsol with spin–orbit coupling": [-4.131, -3.468], "LDA": [-4.239, -3.6], "HSE06": [-4.949, -3.257]}, "their_places": {"r²SCAN+rVV10": ["0.78 of the way from Γ to X", "0.77 of the way from Γ to Y"], "PBEsol with spin–orbit coupling": ["0.80 of the way from Γ to X", "0.81 of the way from Γ to Y"], "HSE06": ["0.78 of the way from Γ to X", "0.77 of the way from Γ to Y"]}}, "other_forms'_energies_on_that_lattice_meV_per_cell": {"with no polar shift": {"r²SCAN+rVV10": 503.46, "r²SCAN": 682.6, "PBEsol": 17.98, "LDA": 15.4, "HSE06": 473.45}, "with the shift turned along y": {"r²SCAN+rVV10": 498.95, "r²SCAN": 671.24, "PBEsol": 15.95, "LDA": 13.43}, "with the cell's two metals shifted opposite ways": {"r²SCAN+rVV10": 222.15, "r²SCAN": 234.22, "PBEsol": "relaxes to no shift", "LDA": "relaxes to no shift"}, "relaxed from a start with the two planes slid opposite ways, and the metals close together between the chalcogens": {"r²SCAN+rVV10": -79.74, "r²SCAN": -42.98, "PBEsol": 103.85, "LDA": 130.04}}, "reversal_with_the_lattice_held": {"barrier_meV_per_cell": {"r²SCAN+rVV10": 367.58, "r²SCAN": 475.33, "PBEsol": 15.95, "LDA": 13.43, "HSE06": 341.53}, "methods_agree_that_the_top_is_above_the_polar_form": "yes", "route": {"r²SCAN+rVV10": "By the form with the cell's two metals shifted opposite ways, with a top on each side of that.", "r²SCAN": "By the form with the cell's two metals shifted opposite ways, with a top on each side of that.", "PBEsol": "By the form with the shift turned along y, which is its top to within 0.5 meV.", "LDA": "By the form with the shift turned along y, which is its top to within 0.5 meV."}, "r²SCAN+rVV10_path": {"note": "The second half is the first one's image.", "distance_over_all_atoms_A": [0.0, 0.17, 0.36, 0.57, 0.85, 1.05], "energy_meV_per_cell": [0.0, 43.8, 236.4, 367.6, 238.5, 222.2], "polar_shift_A": [0.55, 0.49, 0.34, 0.19, 0.02, 0.0], "bonds_at_the_top_A": ["Ge: 1 Se at 2.47, 1 Se at 2.78, 1 Se at 2.92, 1 Se at 3.00, 1 Se at 3.12", "Ge: 1 Se at 2.50, 1 Se at 2.60, 1 Se at 2.61, 1 Se at 3.32, 1 Se at 3.33"], "largest_force_left_at_the_top_eV_per_A": 0.019}}, "r²SCAN+rVV10_structure_relaxed_from_a_polar_start": {"cell_A": [[4.5696, 0.0, 0.0], [0.0, 3.7346, 0.0], [0.0, 0.0, 17.0]], "fractional_positions": {"Ge": "0.1053 0.0000 0.5760; 0.6053 0.5000 0.4240", "Se": "0.4856 0.5000 0.5692; 0.9856 0.0000 0.4308"}}, "notes_on_the_results": {"doubts": ["In r²SCAN+rVV10 the Berry phase can't be followed from no shift, as when the gap closes on the way. A polarisation is then given only if its last points are smooth, on the smallest branch that points the way in which it grows.", "In r²SCAN+rVV10 and r²SCAN the gap closes with no polar shift or at the top, so those energies depend more on the k-mesh."]}, "run_times": ["r²SCAN+rVV10 relaxation in VASP (4 atoms): 1,174 s on 32 vCPUs (Intel Xeon).", "r²SCAN+rVV10 relaxation in VASP, 8 runs (4 atoms): 215 to 740 s each on 16 vCPUs (AMD EPYC, Intel Xeon).", "r²SCAN+rVV10 single point and bands in VASP (4 atoms): 160 s on 32 vCPUs (AMD EPYC).", "r²SCAN+rVV10 elastic band in VASP, 2 runs (4 atoms): 850 to 1,845 s each on 32 vCPUs (AMD EPYC).", "r²SCAN+rVV10 Berry phases in VASP (4 atoms): 501 s on 32 vCPUs (Intel Xeon).", "r²SCAN relaxation in VASP, 8 runs (4 atoms): 314 to 858 s each on 16 vCPUs (AMD EPYC, Intel Xeon).", "r²SCAN single point and bands in VASP (4 atoms): 70 s on 32 vCPUs (Intel Xeon).", "r²SCAN elastic band in VASP, 2 runs (4 atoms): 1,166 to 2,111 s each on 32 vCPUs (AMD EPYC).", "r²SCAN Berry phases in VASP (4 atoms): 486 s on 32 vCPUs (AMD EPYC).", "PBEsol relaxation in VASP, 6 runs (4 atoms): 129 to 417 s each on 8 vCPUs (AMD EPYC, Intel Xeon).", "PBEsol single point and bands in VASP (4 atoms): 78 s on 16 vCPUs (Intel Xeon).", "PBEsol single point and bands with spin–orbit coupling in VASP (4 atoms): 256 s on 32 vCPUs (AMD EPYC).", "PBEsol relaxation in VASP, 2 runs (4 atoms): 220 to 473 s each on 16 vCPUs (AMD EPYC).", "PBEsol elastic band in VASP (4 atoms): 367 s on 32 vCPUs (Intel Xeon).", "PBEsol Berry phases in VASP (4 atoms): 339 s on 16 vCPUs (AMD EPYC).", "PBEsol single points in VASP, 5 runs (4 atoms): 75 to 161 s each on 16 vCPUs (AMD EPYC, Intel Xeon).", "PBEsol single points in VASP, 5 runs (4 atoms): 68 to 375 s each on 32 vCPUs (AMD EPYC, Intel Xeon).", "LDA relaxation in VASP, 6 runs (4 atoms): 102 to 419 s each on 8 vCPUs (AMD EPYC, Intel Xeon).", "LDA single point and bands in VASP (4 atoms): 73 s on 16 vCPUs (Intel Xeon).", "LDA relaxation in VASP, 2 runs (4 atoms): 323 to 518 s each on 16 vCPUs (AMD EPYC).", "LDA elastic band in VASP (4 atoms): 352 s on 32 vCPUs (AMD EPYC).", "LDA Berry phases in VASP (4 atoms): 203 s on 16 vCPUs (AMD EPYC).", "LDA single points in VASP, 5 runs (4 atoms): 67 to 163 s each on 16 vCPUs (AMD EPYC, Intel Xeon).", "LDA single points in VASP, 5 runs (4 atoms): 79 to 113 s each on 32 vCPUs (AMD EPYC, Intel Xeon).", "HSE06 single point in VASP, 4 runs (4 atoms): 405 to 996 s each on 32 vCPUs (AMD EPYC, Intel Xeon).", "r²SCAN+rVV10 single points with spin in VASP, 2 runs (4 atoms): 434 to 812 s each on 16 vCPUs (AMD EPYC).", "HSE06 Berry phases in VASP (4 atoms): 1,015 s on 16 vCPUs (AMD EPYC)."]}